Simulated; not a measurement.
{"formula": "ZnGa4As4S", "space_group": "R3m", "property": "point defect", "of": {"defect": "Li on Zn's site"}, "method": {"name": "DD-RSH-CAM supercell at one k-point, with the atoms held where r²SCAN left them after a search in PBEsol, and corrected for its size", "program": "VASP 6.6.1, with our DFT code for the band gap and the permittivities, and pydefect 0.10.1 for the correction", "known_error": "Four deep acceptors' levels were 0.4 to 1.2 eV deeper than measured."}, "notes": ["Charges from +1 to −1 were calculated, in a supercell of 70 atoms whose images lie 10.5 Å apart. There, at one mean-value k-point, away from Γ, VASP relaxed eight defect structures with PBEsol, and then, with r²SCAN, the best at each charge that the defect held. A relaxation stops, often at its first step in the second functional, once it is predicted to gain under 4 meV more in the first or 8 meV in the second, and that gain is counted. One that runs out of steps may have up to 50 meV left. The size correction (after Kumagai and Oba) uses a static permittivity of 12.3 to 12.8 by axis.", "Only the nearest neighbours are listed, so longer bonds may be left out."], "caution": "Some of these results are doubtful; see the notes after them.", "structure": {"cell": {"a": 3.977, "c": 48.6}, "sites": [["Zn", "3a", 0, 0, 0], ["Ga", "3a", 0, 0, 0.1994], ["Ga", "3a", 0, 0, 0.3978], ["Ga", "3a", 0, 0, 0.6003], ["Ga", "3a", 0, 0, 0.7985], ["As", "3a", 0, 0, 0.1486], ["As", "3a", 0, 0, 0.5496], ["As", "3a", 0, 0, 0.7477], ["As", "3a", 0, 0, 0.9505], ["S", "3a", 0, 0, 0.3501]], "relaxed_in": "r²SCAN", "starting_structure": "a calculated one, made by putting other elements into a structure from the Materials Project or the Crystallography Open Database and relaxing it with the learned potential PET-OMat"}, "values": {"host_band_gap_eV": 1.61, "stable_charges": [0, -1], "transition_levels": [{"charges": "0/-1", "above_valence_band_eV": null, "below_conduction_band_eV": null}]}, "ground_state": {"method": "r²SCAN", "program": "our DFT code", "energy_above_hull_meV_per_atom": 22, "magnetic_order": "none"}, "notes_on_the_results": {"notes": ["VASP then ran DD-RSH-CAM on two of the defect's structures and on the perfect cell, with the atoms held. Those are the states that were stable in r²SCAN or might become so, and the hybrid hasn't tested any other charge. The valence-band top is the perfect cell's highest level, moved by r²SCAN's step from its k-point to the true top, and the gap of 1.6 eV is DD-RSH-CAM's by our DFT code. DD-RSH-CAM's share of exact exchange falls from 100% at short range to 10% at long range, which is the inverse of the crystal's electronic permittivity, and is half way between at 0.4 Å.", "A carrier is widely spread in the hybrid. In so small a cell its exchange with itself and the size correction then make its level too deep, so that isn't settled. In our tests such acceptors came out 0.15 to 0.35 eV deeper than measured.", "As the Fermi level rises through the gap, the defect's charge goes from 0 to −1. (0/−1) isn't settled, and came out 0.17 eV above the valence-band top and 1.45 eV below the conduction-band bottom. No positive state was found to be stable in the gap.", "Counting from the valence-band top, the study from r²SCAN's energies, in HSE06's gap of 1.4 eV, has (0/−1) shallow, about 0.037 eV from the valence-band top by a hydrogen-like model.", "At a charge of −1, it has 3 S at 2.47 Å and 1 As at 2.51 Å, where Zn had 1 As at 2.41 Å and 3 S at 2.44 Å. At a charge of 0, with one unpaired electron and 61% of the atoms' spin on seven As, it has 3 S at 2.47 Å and 1 As at 2.51 Å, where Zn had 1 As at 2.41 Å and 3 S at 2.44 Å.", "At a charge of 0 a carrier has a wide orbital, which in so small a cell gains up to 0.16 eV too much by exchange with itself, so it may be bound that much less.", "The remaining notes are on the crystal's structure and ground state.", "At its size, the gap in r²SCAN is typically 20 to 40% too narrow, by our tests, and can be under half the real one."]}, "run_times": {"this_property": ["Our DFT code, r²SCAN DFPT permittivity and Born charges with their ground state (10 atoms, 121 k-points, 484-point k-mesh for the density and further k-points of its own for the field's response): 2.3 min on 16 vCPUs (AMD EPYC).", "Our DFT code, RPA@r²SCAN dielectric matrix at one q-point with its ground state (10 atoms, 4 k-points, 926 empty bands, 150 eV screening cutoff): 12 s on 16 vCPUs (AMD EPYC).", "Our DFT code, DD-RSH-CAM single point (10 atoms, 100 k-points): 69 s on 16 vCPUs (Intel Xeon 6975P-C).", "Our DFT code, DD-RSH-CAM's screened stand-in single point with band energies (10 atoms, 100 k-points, bands at 2 k-points): 2.4 min on 16 vCPUs (AMD EPYC).", "Our DFT code, r²SCAN single point (10 atoms, 49 k-points): 7 s on 4 vCPUs (Intel Xeon 6975P-C).", "Our DFT code, HSE06 single point with band energies (10 atoms, 100 k-points, bands at 2 k-points): 1.9 min on 16 vCPUs (AMD EPYC).", "Our DFT code, r²SCAN single point with band energies (10 atoms, 100 k-points, bands at 4 k-points): 11 s on 4 vCPUs (AMD EPYC).", "Our DFT code, r²SCAN DFPT Γ-point phonons, permittivity and Born charges with their ground state (10 atoms, 121 k-points, 484-point k-mesh for the density and further k-points of its own for the field's response): 3.0 min on 16 vCPUs (AMD EPYC).", "pydefect, finite-size charge corrections, 9 runs: 2 to 3 s each on 4 vCPUs, summing to 20 s.", "Its runs, timed or not, include those on the perfect crystal, and the semilocal search for the defect's structures."]}}